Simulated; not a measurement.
{"formula": "BiNi2BP2O10", "space_group": "P2_1/m", "property": "relaxed structure and formation energy", "method": {"name": "r²SCAN+U (U = 2.4 eV on Ni)", "program": "dft", "known_error": "On oxides and halides with a U in our tests, it missed measured formation enthalpies by 0.03 eV per atom and volumes by 1% on average. Its competing phases and elements may have used one too. Put on one zero, their energies agreed within 0.13 meV per atom in nine of ten, but about one magnetic run in fifty ended in another state."}, "notes": ["A learned potential took the relaxation's first steps, and DFT finished it. No distortion of lower symmetry was looked for, except any that an order of spins or orbitals brings, so the crystal may be unstable against one.", "The values with spin–orbit coupling rest on a further run, with no atom moved and the spins started along c. All the others leave it out. In our tests on four compounds of Pb, formation energies lay 0.12 eV per atom below measured enthalpies on average without the coupling, and 0.03 below with it.", "The hull is built from a list of measured and predicted phases of these elements, in the same method. Most of those were relaxed by a learned potential and then loosely by DFT, which in a few left the potential's cell as it was.", "The energies of the metals with a U, and of O₂, F₂ and Cl₂, each have a shift that is fitted to measured formation enthalpies.", "A label such as O1 counts that element's sites, in the structure's order.", "Our list of phases has no other structure of this formula, so none was compared.", "In our tests on oxides of divalent Mn or Ni, the gap in r²SCAN with a U was mostly too narrow, by up to 1.8 eV.", "r²SCAN+U can choose the wrong magnetic order, or give one to a crystal that really has none."], "values": {"formation_energy_eV_per_atom": -2.134, "energy_above_hull_meV_per_atom": 0, "band_gap_eV": 4.09, "gap_is_direct": false, "least_direct_gap_eV": 4.15, "density_g_per_cm3": 5.39, "volume_Å3_per_atom": 10.77, "magnetic_order": "antiferromagnetic", "kind_of_order_is_decided_in_this_method": true, "net_moment_μB_per_formula_unit": 0.0, "formation_energy_with_spin_orbit_eV_per_atom": -2.103, "band_gap_with_spin_orbit_eV": 4.01, "dimensions_of_bonding": 3, "is_polar": false, "nearest_neighbours_Å": {"B–O": 1.47, "P–O": 1.52, "Ni–O": 2.03, "Bi–O": 2.14}, "neighbours": {"Bi": "6 O at 2.14 to 2.45 Å", "Ni": "6 O at 2.03 to 2.20 Å", "B": "4 O (3 at 1.47 and 1 at 1.48 Å)", "P": "4 O (1 at 1.52, 1 at 1.54 and 2 at 1.55 Å)", "O1 and O2": "1 B at 1.47 to 1.48 Å, 1 Bi at 2.14 to 2.33 Å and 2 Ni at 2.03 to 2.20 Å", "O3": "1 P at 1.54 Å and 2 Ni at 2.05 and 2.10 Å", "O4 and O5": "1 P at 1.52 to 1.55 Å, 1 Ni at 2.09 to 2.14 Å (P–O–Ni 128 to 136°) and 1 Bi at 2.39 to 2.45 Å", "O6": "1 B at 1.47 Å and 1 P at 1.55 Å (B–O–P 136°)"}, "shortest_distances_of_other_pairs_Å": {"Ni–Ni": 3.24, "Bi–Ni": 3.43}, "lowest_mixture_of_other_formulas": [{"formula": "Ni3(PO4)2", "space_group": "P2_1/c", "share_of_atoms": 0.542, "formation_energy_eV_per_atom": -1.996, "structure_is_from": "the Materials Project"}, {"formula": "BiPO4", "space_group": "P2_1/c", "share_of_atoms": 0.25, "formation_energy_eV_per_atom": -2.187, "structure_is_from": "the Materials Project"}, {"formula": "BiB3O6", "space_group": "Pca2_1", "share_of_atoms": 0.208, "formation_energy_eV_per_atom": -2.396, "structure_is_from": "the Materials Project"}], "energy_above_that_mixture_meV_per_atom": -6}, "measured": ["Measured at an unlisted temperature: a = 5.068 Å, b = 11.282 Å, c = 6.322 Å and β = 106.95° (Zhang et al., Inorganic Chemistry, 2012; COD 4330034). The relaxed volume is 0.4% smaller. In the measured cell, the relaxed fractional coordinates put every atom within 0.04 Å of its measured place.", "Measured on BiNi2BP2O10 (phase not stated): density 5.37 g/cm³ (single crystal, calculated from X-ray cell).", "Measured: volume 10.81 Å³/atom (293 K, diffraction)."], "structure": {"cell": {"a": 5.052, "b": 11.262, "c": 6.335, "beta": 107.1}, "sites": [["Bi", "2e", 0.2489, 0.25, 0.0566], ["Ni", "4f", 0.1509, 0.6058, 0.6648], ["B", "2e", 0.4377, 0.25, 0.512], ["P", "4f", 0.2937, 0.5645, 0.2144], ["O", "2e", 0.1513, 0.25, 0.3639], ["O", "2e", 0.6258, 0.25, 0.3743], ["O", "4f", 0.0833, 0.5492, 0.3451], ["O", "4f", 0.1463, 0.6253, 0.9922], ["O", "4f", 0.4303, 0.0518, 0.1815], ["O", "4f", 0.4658, 0.1446, 0.6542]], "relaxed_in": "r²SCAN+U (U = 2.4 eV on Ni)", "before_relaxation": {"source": "a measured one from the Crystallography Open Database", "space_group": "P2_1/m", "cell": {"a": 5.068, "b": 11.282, "c": 6.322, "beta": 106.95}, "sites": [["Bi", "2e", 0.2502, 0.25, 0.0561], ["Ni", "4f", 0.1498, 0.6048, 0.6651], ["B", "2e", 0.443, 0.25, 0.5128], ["P", "4f", 0.293, 0.5647, 0.2134], ["O", "2e", 0.1574, 0.25, 0.363], ["O", "2e", 0.6293, 0.25, 0.374], ["O", "4f", 0.0822, 0.5489, 0.3437], ["O", "4f", 0.1451, 0.6252, 0.9912], ["O", "4f", 0.4277, 0.0518, 0.1799], ["O", "4f", 0.4665, 0.1447, 0.6551]]}}, "notes_on_the_results": {"notes": ["Through its 6 O, Bi shares edges with 4 Ni and 1 B, and corners with 4 P. Through its 6 O, Ni shares edges with 2 Bi and 2 Ni, and corners with 2 B and 4 P. Through its 4 O, B shares an edge with 1 Bi, and corners with 4 Ni and 2 P. Through its 4 O, P shares corners with 2 Bi, 4 Ni and 1 B.", "The formation energy is relative to rhombohedral Bi, Ni's fitted energy, α-rhombohedral B, black P (measured enthalpies usually start from red P or else from white P, which lies higher) and O₂'s fitted energy.", "The relaxed crystal is itself among the listed phases, and the Materials Project or the COD lists a sample in its space group.", "Occupations of the d shells' natural orbitals, out of 1 for each spin, with U = 2.4 eV on Ni: Ni, majority 1.00 × 5 and minority 1.00 × 3, 0.13, 0.10.", "The band gap is indirect, from a point near k = (0.12, 0, −0.38) to the zone-boundary point k = (0.5, 0, 0). The least direct gap lies at a point near k = (0.13, 0, −0.44). Here k is in the reciprocal axes of the conventional cell."]}, "run_times": {"relaxation_and_ground_state": ["The learned potential PET-OMat, first guess at the structure, which DFT may not use (32 atoms): 11 s on 4 vCPUs (AMD EPYC).", "r²SCAN+U single point, 23 runs (spin-polarised): from 7 s (32 atoms, 24 k-points, light settings) to 82 s (32 atoms, 126 k-points) on 16 vCPUs (AMD EPYC), summing to 7.2 min.", "r²SCAN+U single point (32 atoms, 24 k-points, light settings): 14 s on 4 vCPUs (AMD EPYC).", "r²SCAN+U relaxation (32 atoms, 24 k-points, spin-polarised, 6 steps): 22 s on 16 vCPUs (AMD EPYC).", "r²SCAN+U single point with band energies, 4 runs (32 atoms, spin-polarised): from 23 s (24 k-points, bands at 13 k-points) to 1.8 min (126 k-points, bands at 96 k-points) on 16 vCPUs (AMD EPYC), summing to 4.6 min.", "r²SCAN+U+SOC single point with band energies (32 atoms, 24 k-points, bands at 13 k-points): 4.0 min on 16 vCPUs (AMD EPYC).", "Together these used 4.3 vCPU-hours."]}}